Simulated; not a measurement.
{"film": "amorphous Ga–Zn oxide (Ga:Zn = 5:1)", "defect": "one added F", "series": "Added F atoms in amorphous Ga–Zn oxide (Ga:Zn = 5:1), from site to site", "method": "Plane-wave PAW DFT in our DFT code, at the one k-point (¼, ¼, ¼) and at the film's own fixed lattice. r²SCAN found the structures, with the middle of a smooth cutoff at 330 eV in the searches and then at 540 eV. HSE06, DD-PBE0 and HISS are single points at those structures, at 510 eV. DD-PBE0 has 1/ε∞ = 0.309 of exact exchange, by the film's calculated ε∞, and HISS is a double range-separated hybrid. An even number of electrons was relaxed without spin, and then tested for a lower magnetic state in r²SCAN, but not in the hybrids. \"HSE06, relaxed\" is no single point, but has each structure converged again in HSE06. At each charge DFT relaxed starting structures about the site. Where a first round of those gave a form of the wanted sort, with an even number of electrons, a learned potential proposed more. The lowest form of that sort was taken, which needn't be the lowest in the cell. Where hops were searched, it then settled, step by step, into any lower minimum that it reaches with its charge kept, either over less than 0.2 eV or, if that minimum is no hop away, by a way no higher than its lowest hop. The film wasn't annealed about it. Only the ion F⁻ was searched, between the film's atoms or in the place of an O that it pushes out. The first starts lay within about 3.5 Å of the chosen O, and were followed wherever they relaxed to. A formation energy has the Fermi level at the same method's conduction edge, counts F from ½F₂ at rest, and has Kumagai and Oba's correction for a charge's images. The edges are from a 2×2×2 mesh through Γ. Electrons that spread over more than a quarter of the atoms are the band's, and give no value. Atoms' charges and spins, lengths and harmonic wavenumbers are r²SCAN's, the last with all but the defect's own atoms held. A free energy adds the ideal gases, those atoms' modes and an O₂'s spin states, less the chosen O's three modes for each O of the film that those atoms include or replace, and no other change in the film's vibrations or edges. To see whether the glass itself had relaxed, each of r²SCAN's forms was undone and relaxed, which can miss a gain. A form one hop away wasn't, and may include one. It's the end of a hop that was recorded, and others may end lower. In, Ga and Zn count as bonded to O, F or N within 2.65, 2.35 and 2.5 Å, and to Cl within 0.35 more. Two anions are bonded within 2.1 Å, or 2.3 with Cl. A metal's count of O leaves out an added O₂. Its bond to O is broken or made if it passes that length by 0.15 Å on both sides. Coordinates are in Å from the middle of the defect's anions, or from the O that has most of a lone hole, as are a form's distances to the chosen site and to other forms. The film's change leaves out any atom that is added or taken out, with its bonds.", "film's_making": "The film is modelled by 8 cubic, periodic and stoichiometric cells of 174 atoms, with no surface and no hydrogen of their own. A learned potential cooled each from a melt, at 10 K/ps from 1,900 to 700 K, at no pressure. r²SCAN relaxed the cells to zero pressure, though a cube keeps a shear stress of about 1 GPa, and aged them: it put a vacancy (neutral, and +2) or a proton at each O, or a hydride beside each metal atom, relaxed, undid that and relaxed again, and kept any form that was over 0.04 eV lower with no O–O or metal–metal bond. A wider search can still find lower ones. A sputtered or ALD film isn't made so, and its structure may differ.", "known_errors": "At 30 sites of ten such defects in three compositions, r²SCAN's search was repeated with up to twice the starts and other random shakes. Of their 55 forms, 51 kept their energy within 0.05 eV. The other four differed by 0.3 to 0.5 eV (20 to 35% of r²SCAN's mean gap), two each way, so a search can miss a lower form. In cells four times as large, relaxed again in r²SCAN at the lower cutoff and with no new search, 55 formation energies moved by 0.13 eV, and 39 levels by 0.12 (root mean squares; both about 9% of that gap). Those of charged added O, of two holes and of two trapped electrons moved by up to 0.5. At the same structures, 16 r²SCAN levels differed in VASP by 0.04 eV, and 47 formation energies by 0.08 (root mean squares; 3 and 6% of that gap).", "lab_check": "No energy or level of this defect in an amorphous film was compared with a measurement, so those and their trends with composition are unchecked. In crystals, the enthalpies of making ZnF₂ and GaF₃ from their metals' oxides and F₂, with O₂ given off, were compared with measured ones, at 298 K and with r²SCAN's harmonic modes. HSE06's were 2.5% off (0.05 eV for each F; a root mean square), within our bar of 0.2 eV, r²SCAN's and DD-PBE0's 3%, and HISS's 6%. HSE06's gap of amorphous InGaZnO₄ is 21% under measured ones, and DD-PBE0's and HISS's are 8 to 9% over.", "cell": {"atoms": "Ga60 Zn12 O102", "side_Å": 12.86, "film's_density_g/cm³": 5.2}, "site": "cell 7, site 167, an O that was chosen at random, apart from its cell's others", "cell's_gap_eV": {"r²SCAN": 2.26, "HSE06": 3.5, "DD-PBE0": 4.81, "HISS": 4.45, "HSE06, relaxed": 3.53}, "calculated_static_permittivity_in_the_correction": 11.0, "charges": [{"charge": "−1", "starting_structures": "54", "it_is": "a fluoride ion", "its_anions": [{"atom": "F", "its_metals_(and_how_many_O_each_has)": "Ga at 1.96 Å (4 O), Ga at 2.00 Å (4 O)", "Bader_charge_e": -0.79}], "from_the_chosen_site_Å": 6.82, "film's_change": {"furthest_move": "O by 1.50 Å", "move_over_0.5_Å": "1 O and 1 Ga", "bonds_broken": "2 Ga–O", "bonds_made": "1 Ga–O"}, "atoms_within_3.5_Å_xyz": "F 0.00 0.00 0.00; Ga -1.48 1.26 -0.26; Ga 1.60 0.26 -1.18; O 0.38 -0.28 -2.50; O 2.25 1.23 0.31; O -2.20 -0.12 -1.39; O -0.45 2.60 0.49; Ga -1.02 -1.42 -2.04; O -0.65 -0.08 2.91; O -0.87 -2.78 -0.77; Ga 1.24 2.62 1.05; O -2.78 0.90 1.03; O 1.08 -2.47 1.63; O 2.77 -1.19 -0.97; Ga -0.25 -1.83 2.70; Zn 2.74 -1.89 0.88", "its_own_atoms'_wavenumbers_cm⁻¹": [374, 310, 270], "formation_energy_eV": {"r²SCAN": -3.66, "HSE06": -3.61, "DD-PBE0": -4.19, "HISS": -4.09, "HSE06, relaxed": -3.65}, "of_which_the_images'_correction_in_r²SCAN_eV": 0.12, "to_add_for_a_free_energy_eV": {"against": "1 bar of F₂", "100 °C": 0.34}}], "note_on_the_runs": "A run of rough relaxations has up to four, with the time of all and the steps of the longest.", "run_times": ["rough r²SCAN relaxations of a search, in our DFT code, 17 runs (174 to 175 atoms): 52 to 1,519 s each on 4 vCPUs (AMD EPYC, Intel Xeon).", "relaxations with a learned potential, and not DFT (175 atoms): 7 s on one shared H100.", "r²SCAN relaxation and single point, in our DFT code, 2 runs (174 to 175 atoms): 319 to 372 s each on 8 vCPUs (Intel Xeon).", "single points in HSE06, DD-PBE0, HISS, with the search for lower states, in our DFT code, 2 runs (174 to 175 atoms): 39 to 47 s each on one H100.", "HSE06 relaxation and single point, in our DFT code, 2 runs (174 to 175 atoms): 23 to 26 s each on one H100.", "r²SCAN force constants by finite differences, in our DFT code, 2 runs (174 to 175 atoms): 174 to 203 s each on 8 vCPUs (AMD EPYC).", "the molecule F₂ in each method, with its modes, in our DFT code (2 atoms): 155 s on 8 vCPUs (AMD EPYC).", "single points in r²SCAN, HSE06, DD-PBE0, HISS, with the search for lower states, in our DFT code (174 atoms): 127 s on one H100.", "single points in HSE06, with the search for lower states, in our DFT code (174 atoms): 41 s on one H100."]}